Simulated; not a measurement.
{"formula": "Cs3Hg2Br7", "space_group": "Cmmm", "property": "refractive index and optical absorption", "method": {"name": "r²SCAN+rVV10 by independent particles, moved to HSE06's gap, without excitons, local fields, phonons or spin–orbit coupling", "program": "dft", "known_error": "In our tests on 54 crystals with direct gaps over 1.2 eV, it missed the refractive index measured below the gap by 3% on average, while Abbe numbers were about a quarter too high, and absorption near the edge was often only half the measured."}, "notes": ["If p, d or f levels of Hg form a band edge, spin–orbit coupling mixes them, which can brighten a weak or forbidden transition, though not one that parity forbids, and can shrink the spread between polarisations."], "caution": "Some of these results are doubtful; see the notes after them.", "values": {"refractive_index_at_long_wavelengths": 2.09, "electronic_permittivity": 4.35, "refractive_index_at_589_nm": 2.37, "refractive_index_at_589_nm_by_polarisation": {"along a": 2.33, "along b": 2.32, "along c": 2.46}, "birefringence_at_long_wavelengths": 0.02, "birefringence_at_589_nm": 0.142, "abbe_number": null, "onset_of_direct_absorption_at_1_per_μm_eV": 1.77, "onset_above_band_gap_eV": 1.06, "onset_of_direct_absorption_at_10_per_μm_eV": 3.55, "direct_absorption_at_589_nm_per_μm": 7.7, "efficiency_of_an_ideal_solar_cell_0.5_μm_thick_by_direct_absorption_percent": 7.7}, "structure": {"cell": {"a": 5.668, "b": 27.135, "c": 5.505}, "sites": [["Cs", "2a", 0, 0, 0], ["Cs", "4i", 0, 0.186, 0], ["Hg", "4j", 0, 0.3962, 0.5], ["Br", "2c", 0.5, 0, 0.5], ["Br", "4i", 0, 0.402, 0], ["Br", "4j", 0, 0.0971, 0.5], ["Br", "4j", 0, 0.2966, 0.5]], "relaxed_in": "r²SCAN+rVV10", "starting_structure": "a calculated one from the Alexandria database"}, "ground_state": {"method": "r²SCAN+rVV10", "program": "dft", "energy_above_hull_meV_per_atom": 14, "magnetic_order": "none"}, "notes_on_the_results": {"notes": ["Every transition is moved up by 0.57 eV, which makes the least direct gap 1.68 eV, as in HSE06. The band gap in HSE06 is 0.71 eV, and without phonons nothing is absorbed between the two.", "The transition across r²SCAN+rVV10's least direct gap, at Γ, is weak: its Kane energy 2|p|²/m is 0.82 eV, as a mean over polarisations (2.5 along a, 0.00 along b and 0.00 along c). The first transition at that point whose mean Kane energy is 1 eV or more lies 0.19 eV higher.", "Some polarisation reaches 1 per μm at 1.69 eV, and at 1.88 eV all of them do, a spread of 0.19 eV. By axis, it is first reached at 1.69 eV along a, 1.86 eV along b and 1.88 eV along c.", "Up to 9 eV, the mean ε₂, smoothed by 0.1 eV, has peaks of 1.6 at 2.2 eV and 3.9 at 3.9 eV.", "Light of 589 nm lies above the direct gap, so the index there is the real part of a complex one, which we haven't tested and which can change fast with the wavelength. The mean index doesn't rise from 656 nm to 486, where it is 2.41 and 2.13, so it has no Abbe number.", "Sunlight (AM1.5G) offers 60.4 mA/cm² above the band gap of 0.71 eV, of which a film 500 nm thick on a mirror, with no reflection at its front, absorbs 20.9 by direct transitions. With only the radiative loss of a perfect absorber with that gap, a film's efficiency would be 7.7%. With so indirect a gap a real film also absorbs with a phonon's help, as silicon does, and could be far more efficient.", "Spin–orbit coupling, which is left out, narrows the least direct gap by 0.13 eV, and may move the onsets by as much.", "The onsets share the error of HSE06's gap. In our tests on 27 semiconductors to which it gave under 1 eV, HSE06 missed the measured gap by 0.2 eV on average.", "The remaining notes are on the crystal's structure and ground state.", "In r²SCAN+rVV10, a gap as narrow as this crystal's is often half the real one, or less."]}, "run_times": {"this_property": ["HSE06 single point with band energies (12 atoms, 45 k-points, bands at 6 k-points): 30 s on 32 vCPUs (Intel Xeon).", "r²SCAN+rVV10 single point with independent-particle optics (12 atoms, 80 k-points, 40-point k-mesh for the optics, 131 bands, k·p interpolation between the k-points): 2.4 min on 4 vCPUs (Intel Xeon).", "r²SCAN+rVV10 single point with independent-particle optics (12 atoms, 80 k-points, 1 k-point for the optics, 21 empty bands): 87 s on 4 vCPUs (Intel Xeon).", "Together these used 31 vCPU-minutes."]}}